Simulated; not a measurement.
{"series": "Responses to fields and strains: HfO2 with 1 X on cation sites, 1 anion vacancy and 1 uncompensated anion vacancy, in a cell of 32 formula units, stress-free", "what_changes": "the element X", "about": "These values are gathered from the members' own records, and the series may have further members that aren't given here. A pair of members is compared in the methods that have both. The methods disagree on it if two put it in opposite orders, each by more than any stated margin, and it's otherwise too close to tell if one is within that margin. Signs are counted likewise. A percentage is null where the mean size is within the margin. Agreement between methods doesn't show that they're right.", "quantities": [{"quantity": "the polar phase's mean static permittivity", "methods_and_checks": ["DFT, for one domain at 0 K, from structures that the learned potential PET-MAD proposed. Each functional has its own relaxations. Against measurements, the static permittivity of stress-free cells in r²SCAN+rVV10 had errors of −31 to +145% (8 values) in HfO2 and its alloys and −11 to +27% (6 values) in ZrO2 and its alloys."], "members": [{"member": "Mg", "r²SCAN+rVV10": 20.9, "r²SCAN": 21.5, "PBEsol": 22.2, "LDA": 21.1, "HSE06": 20.7}, {"member": "Ca", "r²SCAN+rVV10": 21.0, "r²SCAN": 21.6, "PBEsol": 22.3, "LDA": 21.2, "HSE06": 20.9}, {"member": "Sr", "r²SCAN+rVV10": 21.2, "r²SCAN": 21.9, "PBEsol": 22.6, "LDA": 21.5, "HSE06": 21.1}], "agreement": {"margin": 0.2, "all methods": {"on_each_member's_sign": {"agree": 3, "disagree": 0}, "on_each_pair's_order": {"agree": 1, "disagree": 0, "too_close_to_tell": 2}}, "r²SCAN against r²SCAN+rVV10": {"on_each_member's_sign": {"agree": 3, "disagree": 0}, "on_each_pair's_order": {"agree": 1, "disagree": 0, "too_close_to_tell": 2}, "mean_difference": 0.633, "mean_absolute_difference_as_percent_of_the_mean_size": 3.0, "mean_absolute_difference_in_changes_between_members_as_percent_of_their_mean_size": 33.3}, "PBEsol against r²SCAN+rVV10": {"on_each_member's_sign": {"agree": 3, "disagree": 0}, "on_each_pair's_order": {"agree": 1, "disagree": 0, "too_close_to_tell": 2}, "mean_difference": 1.33, "mean_absolute_difference_as_percent_of_the_mean_size": 6.3, "mean_absolute_difference_in_changes_between_members_as_percent_of_their_mean_size": 33.3}, "LDA against r²SCAN+rVV10": {"on_each_member's_sign": {"agree": 3, "disagree": 0}, "on_each_pair's_order": {"agree": 1, "disagree": 0, "too_close_to_tell": 2}, "mean_difference": 0.233, "mean_absolute_difference_as_percent_of_the_mean_size": 1.1, "mean_absolute_difference_in_changes_between_members_as_percent_of_their_mean_size": 33.3}, "HSE06 against r²SCAN+rVV10": {"on_each_member's_sign": {"agree": 3, "disagree": 0}, "on_each_pair's_order": {"agree": 1, "disagree": 0, "too_close_to_tell": 2}, "mean_difference": -0.133, "mean_absolute_difference_as_percent_of_the_mean_size": 0.6, "mean_absolute_difference_in_changes_between_members_as_percent_of_their_mean_size": 33.3}}}, {"quantity": "the polar phase's e33, in C/m²", "methods_and_checks": ["DFT, for one domain at 0 K, from structures that the learned potential PET-MAD proposed. Each functional has its own relaxations. Signs are for an axis along the polarisation, as counted from the fluorite structure. This quantity wasn't checked against measurements in HfO2 or ZrO2."], "members": [{"member": "Mg", "r²SCAN+rVV10": -1.34, "r²SCAN": -1.23, "PBEsol": -1.29, "LDA": -1.44, "HSE06": -1.24}, {"member": "Ca", "r²SCAN+rVV10": -1.38, "r²SCAN": -1.24, "PBEsol": -1.31, "LDA": -1.47, "HSE06": -1.22}, {"member": "Sr", "r²SCAN+rVV10": -1.46, "r²SCAN": -1.32, "PBEsol": -1.39, "LDA": -1.55, "HSE06": -1.3}], "agreement": {"margin": 0.015, "all methods": {"on_each_member's_sign": {"agree": 3, "disagree": 0}, "on_each_pair's_order": {"agree": 2, "disagree": 1}}, "r²SCAN against r²SCAN+rVV10": {"on_each_member's_sign": {"agree": 3, "disagree": 0}, "on_each_pair's_order": {"agree": 2, "disagree": 0, "too_close_to_tell": 1}, "mean_difference": 0.13, "mean_absolute_difference_as_percent_of_the_mean_size": 9.3, "mean_absolute_difference_in_changes_between_members_as_percent_of_their_mean_size": 25.0}, "PBEsol against r²SCAN+rVV10": {"on_each_member's_sign": {"agree": 3, "disagree": 0}, "on_each_pair's_order": {"agree": 3, "disagree": 0}, "mean_difference": 0.0633, "mean_absolute_difference_as_percent_of_the_mean_size": 4.5, "mean_absolute_difference_in_changes_between_members_as_percent_of_their_mean_size": 16.7}, "LDA against r²SCAN+rVV10": {"on_each_member's_sign": {"agree": 3, "disagree": 0}, "on_each_pair's_order": {"agree": 3, "disagree": 0}, "mean_difference": -0.0933, "mean_absolute_difference_as_percent_of_the_mean_size": 6.7, "mean_absolute_difference_in_changes_between_members_as_percent_of_their_mean_size": 8.3}, "HSE06 against r²SCAN+rVV10": {"on_each_member's_sign": {"agree": 3, "disagree": 0}, "on_each_pair's_order": {"agree": 2, "disagree": 1}, "mean_difference": 0.14, "mean_absolute_difference_as_percent_of_the_mean_size": 10.0, "mean_absolute_difference_in_changes_between_members_as_percent_of_their_mean_size": 50.0}}}, {"quantity": "the polar phase's d33 with its plane clamped, in pm/V", "methods_and_checks": ["DFT, for one domain at 0 K, from structures that the learned potential PET-MAD proposed. Each functional has its own relaxations. Signs are for an axis along the polarisation, as counted from the fluorite structure. This quantity wasn't checked against measurements in HfO2 or ZrO2."], "members": [{"member": "Mg", "r²SCAN+rVV10": -3.41, "r²SCAN": -3.11, "PBEsol": -3.44, "LDA": -3.69, "HSE06": -3.12}, {"member": "Ca", "r²SCAN+rVV10": -3.57, "r²SCAN": -3.17, "PBEsol": -3.53, "LDA": -3.82, "HSE06": -3.06}, {"member": "Sr", "r²SCAN+rVV10": -3.86, "r²SCAN": -3.45, "PBEsol": -3.83, "LDA": -4.15, "HSE06": -3.36}], "agreement": {"margin": 0.05, "all methods": {"on_each_member's_sign": {"agree": 3, "disagree": 0}, "on_each_pair's_order": {"agree": 2, "disagree": 1}}, "r²SCAN against r²SCAN+rVV10": {"on_each_member's_sign": {"agree": 3, "disagree": 0}, "on_each_pair's_order": {"agree": 3, "disagree": 0}, "mean_difference": 0.37, "mean_absolute_difference_as_percent_of_the_mean_size": 10.2, "mean_absolute_difference_in_changes_between_members_as_percent_of_their_mean_size": 24.4}, "PBEsol against r²SCAN+rVV10": {"on_each_member's_sign": {"agree": 3, "disagree": 0}, "on_each_pair's_order": {"agree": 3, "disagree": 0}, "mean_difference": 0.0133, "mean_absolute_difference_as_percent_of_the_mean_size": 0.9, "mean_absolute_difference_in_changes_between_members_as_percent_of_their_mean_size": 15.6}, "LDA against r²SCAN+rVV10": {"on_each_member's_sign": {"agree": 3, "disagree": 0}, "on_each_pair's_order": {"agree": 3, "disagree": 0}, "mean_difference": -0.273, "mean_absolute_difference_as_percent_of_the_mean_size": 7.6, "mean_absolute_difference_in_changes_between_members_as_percent_of_their_mean_size": 8.9}, "HSE06 against r²SCAN+rVV10": {"on_each_member's_sign": {"agree": 3, "disagree": 0}, "on_each_pair's_order": {"agree": 2, "disagree": 1}, "mean_difference": 0.433, "mean_absolute_difference_as_percent_of_the_mean_size": 12.0, "mean_absolute_difference_in_changes_between_members_as_percent_of_their_mean_size": 48.9}}}, {"quantity": "the tetragonal phase's mean static permittivity", "methods_and_checks": ["DFT, for one domain at 0 K, from structures that the learned potential PET-MAD proposed. Each functional has its own relaxations. Against measurements, the static permittivity of stress-free cells in r²SCAN+rVV10 had errors of −31 to +145% (8 values) in HfO2 and its alloys and −11 to +27% (6 values) in ZrO2 and its alloys."], "members": [{"member": "Mg", "note": "In r²SCAN+rVV10, r²SCAN, PBEsol and HSE06 the tetragonal cell has distorted with the cell's own period, and only 39 to 69% of the Hf and Zr that could have eight bonds keep them. That can halve its permittivity. The other methods are in a less distorted form. In r²SCAN+rVV10 the tetragonal cell would deform if it were wholly free, so its permittivity is only that of a held cell. The other methods weren't tested for that. The tetragonal phase's ions don't respond linearly to fields of ±1 MV/cm in r²SCAN+rVV10, so its linear values may hold only for much smaller ones. The tetragonal phase's atoms moved further after its cell was relaxed, which leaves a stress of 2.1 GPa in r²SCAN and 0.8 GPa in LDA.", "PBEsol": 51.1, "LDA": 54.1, "HSE06": 61.5}, {"member": "Ca", "note": "In every method the tetragonal cell has distorted with the cell's own period, and only 43 to 56% of the Hf and Zr that could have eight bonds keep them. That can halve its permittivity.", "r²SCAN+rVV10": 32.3, "r²SCAN": 34.5, "PBEsol": 35.5, "LDA": 33.9, "HSE06": 33.3}, {"member": "Sr", "note": "In every method the tetragonal cell has distorted with the cell's own period, and only 34% of the Hf and Zr that could have eight bonds keep them. That can halve its permittivity.", "r²SCAN+rVV10": 27.8, "r²SCAN": 29.2, "PBEsol": 29.4, "LDA": 27.5, "HSE06": 28.1}]}, {"quantity": "the monoclinic phase's mean static permittivity", "methods_and_checks": ["DFT, for one domain at 0 K, from structures that the learned potential PET-MAD proposed. Each functional has its own relaxations. Against measurements, the static permittivity of stress-free cells in r²SCAN+rVV10 had errors of −31 to +145% (8 values) in HfO2 and its alloys and −11 to +27% (6 values) in ZrO2 and its alloys."], "members": [{"member": "Mg", "r²SCAN+rVV10": 17.1, "r²SCAN": 17.4, "PBEsol": 18.0, "LDA": 17.3, "HSE06": 16.8}, {"member": "Ca", "r²SCAN+rVV10": 17.2, "r²SCAN": 17.6, "PBEsol": 18.2, "LDA": 17.5, "HSE06": 16.9}, {"member": "Sr", "r²SCAN+rVV10": 17.5, "r²SCAN": 17.9, "PBEsol": 18.5, "LDA": 17.7, "HSE06": 17.2}], "agreement": {"margin": 0.2, "all methods": {"on_each_member's_sign": {"agree": 3, "disagree": 0}, "on_each_pair's_order": {"agree": 1, "disagree": 0, "too_close_to_tell": 2}}, "r²SCAN against r²SCAN+rVV10": {"on_each_member's_sign": {"agree": 3, "disagree": 0}, "on_each_pair's_order": {"agree": 2, "disagree": 0, "too_close_to_tell": 1}, "mean_difference": 0.367, "mean_absolute_difference_as_percent_of_the_mean_size": 2.1, "mean_absolute_difference_in_changes_between_members_as_percent_of_their_mean_size": 25.0}, "PBEsol against r²SCAN+rVV10": {"on_each_member's_sign": {"agree": 3, "disagree": 0}, "on_each_pair's_order": {"agree": 2, "disagree": 0, "too_close_to_tell": 1}, "mean_difference": 0.967, "mean_absolute_difference_as_percent_of_the_mean_size": 5.6, "mean_absolute_difference_in_changes_between_members_as_percent_of_their_mean_size": 25.0}, "LDA against r²SCAN+rVV10": {"on_each_member's_sign": {"agree": 3, "disagree": 0}, "on_each_pair's_order": {"agree": 1, "disagree": 0, "too_close_to_tell": 2}, "mean_difference": 0.233, "mean_absolute_difference_as_percent_of_the_mean_size": 1.4, "mean_absolute_difference_in_changes_between_members_as_percent_of_their_mean_size": 25.0}, "HSE06 against r²SCAN+rVV10": {"on_each_member's_sign": {"agree": 3, "disagree": 0}, "on_each_pair's_order": {"agree": 2, "disagree": 0, "too_close_to_tell": 1}, "mean_difference": -0.3, "mean_absolute_difference_as_percent_of_the_mean_size": 1.7, "mean_absolute_difference_in_changes_between_members_as_percent_of_their_mean_size": 0.0}}}]}